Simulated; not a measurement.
{"formula": "V2Se", "space_group": "C2/m", "property": "magnetic ground state among collinear orders", "method": {"name": "r²SCAN", "program": "dft", "known_error": "On metals of V to Ni other than oxides and halides in our tests, it told rightly whether a magnet has a net moment or is an antiferromagnet in 82 of 96, made strong magnets' net moments 14% too large on average, and gave moments to 13 of 22 that have no magnetic order. Its competing phases and elements may have used one too. Put on one zero, their energies agreed within 0.13 meV per atom in nine of ten, but about one magnetic run in fifty ended in another state."}, "notes": ["The moments are spins alone, and a site's is that within a sphere whose radius is about 0.4 of its atom's shortest bond.", "A label such as V1 counts that element's sites, in the structure's order.", "r²SCAN can give a metal moments that are too large, or that the real one lacks, and can choose the wrong order.", "r²SCAN's large moments on V made several metals' volumes over 5% too large in our tests."], "caution": "Some of these results are doubtful; see the notes after them.", "structure": {"cell": {"a": 13.33, "b": 3.294, "c": 8.713, "beta": 86.57}, "sites": [["V", "4i", 0.0834, 0, 0.0871], ["V", "4i", 0.2104, 0, 0.3618], ["V", "4i", 0.2618, 0, 0.883], ["V", "4i", 0.4099, 0, 0.1451], ["Se", "4i", 0.1489, 0, 0.6435], ["Se", "4i", 0.4278, 0, 0.6973]], "relaxed_in": "r²SCAN", "starting_structure": "a calculated one from the Alexandria database"}, "values": {"magnetic_order": "antiferromagnetic", "kind_of_order_is_decided_in_this_method": true, "net_moment_μB_per_formula_unit": 0.0, "site_moments_μB": {"V1": [1.17, -1.17], "V2": [1.61, -1.61], "V3": [1.28, -1.28], "V4": [1.31, -1.31], "Se1": [0.04, -0.04], "Se2": [0.03, -0.03]}, "list_of_orders": [{"order": "the ground state's order (spins opposed in all of the V1–V4 pairs at 2.61 Å, all of the V3–V3 pairs at 2.62 Å, all of the V2–V3 pairs at 2.70 Å, none of the V1–V1 pairs at 2.77 Å, all of the V2–V2 pairs at 3.15 Å, all of the V2–V4 pairs at 4.79 Å and all at 4.82 Å)", "energy_meV_per_magnetic_atom": -90}, {"order": "spins opposed in all of the V1–V4 pairs at 2.61 Å, all of the V3–V3 pairs at 2.62 Å, all of the V2–V3 pairs at 2.70 Å, all of the V1–V1 pairs at 2.77 Å, all of the V2–V2 pairs at 3.15 Å, all of the V2–V4 pairs at 4.79 Å and none at 4.82 Å", "energy_meV_per_magnetic_atom": -78}, {"order": "spins opposed in all of the V1–V4 pairs at 2.61 Å, all of the V3–V3 pairs at 2.62 Å, all of the V2–V3 pairs at 2.70 Å, none of the V1–V1 pairs at 2.77 Å, none of the V2–V2 pairs at 3.15 Å, none of the V2–V4 pairs at 4.79 Å and all at 4.82 Å", "energy_meV_per_magnetic_atom": -49}, {"order": "spins opposed in none of the V3–V3 pairs at 2.62 Å, all of the V2–V3 pairs at 2.70 Å, none of the V2–V2 pairs at 3.15 Å, none of the V2–V4 pairs at 4.79 Å and none at 4.82 Å (0.2 to 0.6 μB on only 3/4 of the V)", "energy_meV_per_magnetic_atom": 0}]}, "ground_state": {"method": "r²SCAN", "program": "dft", "energy_above_hull_meV_per_atom": 115}, "notes_on_the_results": {"notes": ["By their coarse meshes of k-points, the list's energies can be several meV off.", "Spins are opposed in all of the V1–V4 pairs at 2.61 Å and in all of the V3–V3 pairs at 2.62 Å. The spins form alternating (010) layers, 1.6 Å apart.", "This is the lowest state found from 73 collinear starts. The list's distances and energies, per V, are from rougher runs with fewer k-points, on one structure close to the final one. With the two compared states relaxed and with the full k-points, this state lies 57 meV per V below the state that parallel spins led to. Some spins of a parallel start turned over by themselves, so there is no relaxed parallel state to compare with. The list leaves out further states, from −21 up."]}}